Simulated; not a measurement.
{"formula": "Sn2O(CN2)", "space_group": "Pccn", "property": "point defect", "of": {"defect": "N vacancy"}, "method": {"name": "r²SCAN supercell at one k-point, searched from several starting structures in PBEsol, corrected for its size, and set against HSE06's band edges", "program": "VASP 6.6.1, with our DFT code for the band edges and the permittivity, and pydefect 0.10.1 for the correction", "known_error": "Seven anion vacancies' levels were 0.6 eV from measured ones on average; formation energies were 0.5 eV off for Schottky and Frenkel pairs, nearly all in halides, and a like calculation of neutral oxygen vacancies was 0.8 eV off."}, "notes": ["Charges from +3 to −3 were calculated, in a supercell of 96 atoms whose images lie 11.1 Å apart. There, at one mean-value k-point, away from Γ, VASP relaxed 13 defect structures with PBEsol, and then, with r²SCAN, the best at each charge that the defect held. A relaxation stops, often at its first step in the second functional, once it is predicted to gain under 4 meV more in the first or 8 meV in the second, and that gain is counted. One that runs out of steps may have up to 50 meV left. The size correction (after Kumagai and Oba) uses a static permittivity of 12 to 69 by axis.", "Only the nearest neighbours are listed, so longer bonds may be left out.", "The remaining notes are on the crystal's structure and ground state.", "The gap in r²SCAN is typically 20 to 30% too narrow, by our tests."], "caution": "Some of these results are doubtful; see the notes after them.", "structure": {"cell": {"a": 5.46, "b": 13.506, "c": 5.561}, "sites": [["Sn", "8e", 0.0476, 0.1505, 0.4651], ["C", "4a", 0, 0, 0], ["O", "4c", 0.25, 0.25, 0.2504], ["N", "8e", 0.1231, 0.0665, 0.0874]], "relaxed_in": "r²SCAN", "starting_structure": "a calculated one from the Materials Cloud three-dimensional crystals database, as copied in the data set Massive Atomic Diversity"}, "values": {"host_band_gap_eV": 2.0, "stable_charges": null, "transition_levels": [{"charges": "+1/0", "above_valence_band_eV": null, "below_conduction_band_eV": null}], "formation_energy_with_fermi_level_at_valence_band_top_eV": {"+1": 0.78, "0": null}, "formation_energy_with_fermi_level_in_mid_gap_eV": 1.78, "growth_for_these_energies": {"chemical_potentials_from_elements_at_0_K_eV": {"N": 0.0}, "in_equilibrium_with": ["the phases into which the crystal would decompose, in its place"]}}, "ground_state": {"method": "r²SCAN", "program": "our DFT code", "energy_above_hull_meV_per_atom": 78, "magnetic_order": "none"}, "notes_on_the_results": {"notes": ["Aligned by the mean electrostatic potential, HSE06's valence-band top lies 0.24 eV below r²SCAN's, and its conduction-band bottom 0.19 eV above r²SCAN's, whose gap is 1.56 eV with the supercell's settings. These values leave out spin–orbit coupling, which hardly changes the ground state's gap. Unless it is said below, a deep level stays put while those edges move, so its depth changes by that edge's shift.", "The level (+1/0) isn't settled: at a charge of 0, the search for a trapped electron found only one that has at most a quarter of its orbital on any one atom, and whose depth this method can't give. Such a carrier can still be a small polaron that one atom shares with its neighbours. By r²SCAN or r²SCAN+rVV10, with the self-interaction taken out, most that we examined had over two thirds of their orbital on seven atoms. Whatever that state's energy, the charges +1 and −1 cross 1.57 eV above the valence-band top and 0.43 eV below the conduction-band bottom, so the donor level is at least that deep.", "At a charge of +1, its nearest C (at first 1.22 Å away) moves about 0.45 Å inwards. At a charge of −1, its nearest C (at first 1.22 Å away) moves about 0.55 Å inwards. At a charge of −3, one Sn atom nearby moves 1.0 Å, and then has 1 O at 2.20 Å and 1 C at 2.24 Å, while one other Sn atom moves 0.6 Å towards the site.", "By these energies the crystal can't form from N₂ and O₂ at 1000 K and 1 bar (−1.03 eV for N and −1.10 eV for O), so, of the growths that its competing phases allow, the one that needs the least of those gases is taken, whether or not it is the best. These energies put the crystal 73 meV per atom above its competing phases of other formulas, so it is taken as level with them, which narrows the chemical potentials' range or fixes them.", "The following capture's numbers are only for information, and aren't settled, since the energy of one of its two charges isn't. At a charge of −3 the defect can capture a hole from the valence-band top, which frees 1.62 eV. The atoms then move, by 3.8 amu^½ Å in mass-weighted distance, and give 0.38 eV to phonons, so the emission peaks at 1.24 eV. Of that relaxation, 0.18 eV is the correction for the cell's size, mostly for the ions' polarisation beyond it. The motion and its forces are only those within the cell. By the forces that set off that motion, the phonons' mean energy is 48 meV, and so the Huang–Rhys factor is 7.8. That makes the band 0.32 eV wide at half its height in the cold, and 0.37 eV at 300 K. The two states' parabolas cross 1.0 eV up, which is the classical barrier to capture without light. Any error in HSE06's gap passes into these energies. This capture is at the level (−2/−3), 1.62 eV above the valence-band top and 0.38 eV below the conduction-band bottom. That isn't among the levels above, since the state at a charge of −2 misses being stable by 0.06 eV where it comes nearest. In that state, with one unpaired electron and 35% of the atoms' spin on one Sn, its nearest C (at first 1.22 Å away) moves about 0.5 Å inwards.", "These further numbers aren't settled. A state at a charge of 0 isn't counted, since a carrier might trap itself more deeply. If it is counted, then by r²SCAN's own states, at +1, 0, −1, −2 and −3, the metastable (+1/0) lies 0.39 eV below the conduction-band bottom. At a charge of 0 the search for a trapped electron found one that is bound by 0.49 eV, but only 19% of it lies on its leading atom. The distortion that traps the electron costs 0.97 eV, so that its light would peak at 0.54 eV.", "Whether a charge more negative than 0 is stable isn't known, since that turns on an energy that this method can't give.", "These numbers aren't settled, and are only for information. The charges that came out stable are +1, −1 and −3. With the Fermi level at the valence-band top, the formation energy came out at 2.77 eV or less at a charge of 0, 3.91 eV at −1, 5.65 eV at −2 and 7.26 eV at −3. A bound isn't a run's energy, but that of the next charge with a weakly bound carrier added. Counted from the valence-band top, the runs put the level (+1/−1) at 1.57 eV and the level (−1/−3) at 1.68 eV.", "No growth is in equilibrium with so unstable a crystal. Its own atoms' chemical potentials are on average 0.07 eV higher than those that are used, and one element's may be many times that, which would shift the formation energies, but not the levels."]}, "run_times": {"this_property": ["Our DFT code, r²SCAN single point (24 atoms, 24 k-points): 17 s on 4 vCPUs (AMD EPYC).", "Our DFT code, HSE06 single point with band energies (24 atoms, 24 k-points, bands at 3 k-points): 3.6 min on 16 vCPUs (AMD EPYC).", "Our DFT code, r²SCAN single point with band energies (24 atoms, 64 k-points, bands at 4 k-points): 27 s on 4 vCPUs (AMD EPYC).", "Our DFT code, r²SCAN DFPT Γ-point phonons, permittivity and Born charges with their ground state (24 atoms, 40 k-points, further k-points of its own for the field's response): 1.8 min on 16 vCPUs (AMD EPYC).", "Our DFT code, r²SCAN DFPT Γ-point phonons with their ground state (24 atoms, 168 k-points): 3.5 min on 16 vCPUs (AMD EPYC).", "pydefect, finite-size charge corrections, 19 runs: 2 to 4 s each on 4 vCPUs (AMD EPYC), summing to 54 s.", "Its runs, timed or not, include those on the perfect crystal, and any on an element, but not those behind its hull of competing phases."]}}